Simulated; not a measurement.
{"formula": "Na5EuTaP4", "space_group": "Cc", "property": "Mössbauer parameters", "of": {"nucleus": "151Eu"}, "method": {"name": "r²SCAN", "program": "dft", "known_error": "In our tests its isomer shifts missed 26 measured ones by 1.3 mm/s on average, of a range of 14."}, "notes": ["The parameters are for atoms at rest. Velocities are for the γ ray of 21.54 keV. The coupling is eQVzz, for the ground level's tabulated quadrupole moment Q of +903 mb (Stone, IAEA, INDC(NDS)-0833, 2021).", "The isomer shift is against EuF₃, from the density at the nucleus by a straight line that is fitted to the measured shifts of 26 sites. It spreads the shifts of Eu(II) about half as widely again as they are measured. For Eu(III) it has held only in oxides and a fluoride. Beside Cl and Br, r²SCAN left that ion partly divalent, and its shift 4 mm/s too low. We haven't compared this nucleus's calculated couplings with measured ones.", "Spin–orbit coupling is left out, which can move the gradients at and beside Eu and Ta. In our tests it moved some heavy elements' by next to nothing, and Bi's in Bi₂Se₃ by over half.", "The gradients are those of the magnetic state, whose order, uneven filling of the orbitals or slight distortion can give a site a gradient or an asymmetry that the structure's symmetry forbids.", "The remaining notes are on the crystal's structure and ground state.", "r²SCAN can make the volume of a compound of divalent Eu 5% too small.", "r²SCAN puts europium's filled 4f states too high, so the real gap may be much wider than r²SCAN's.", "The ground state's two gaps alone don't show whether spin–orbit coupling has inverted the bands.", "With spin–orbit coupling a gap in r²SCAN is usually too narrow, unless the bands are inverted, so it needn't be nearer the real one than the gap without.", "r²SCAN can choose the wrong magnetic order, or give one to a crystal that really has none."], "caution": "The crystal's structure or ground state is in some doubt; see the notes after the results.", "values": {"sites": {"Eu": {"isomer_shift_mm_per_s": -9.6, "quadrupole_coupling_mm_per_s": -13.03, "Vzz_1e21_V_per_m2": -10.4, "asymmetry": 0.23, "Vzz_axis": "at 86° to its shortest bond (to P)"}}}, "structure": {"cell": {"a": 9.246, "b": 16.066, "c": 7.271, "beta": 90.98}, "sites": [["Na", "4a", 0, 0.0338, 0], ["Na", "4a", 0.0109, 0.3609, 0.3352], ["Na", "4a", 0.2276, 0.4308, 0.8087], ["Na", "4a", 0.2881, 0.0704, 0.3474], ["Na", "4a", 0.3023, 0.2669, 0.4995], ["Eu", "4a", 0.2086, 0.2357, 0.0064], ["Ta", "4a", 0.0075, 0.165, 0.6107], ["P", "4a", 0.0024, 0.3064, 0.7203], ["P", "4a", 0.0077, 0.1708, 0.2826], ["P", "4a", 0.2174, 0.0975, 0.7303], ["P", "4a", 0.2901, 0.4023, 0.2017]], "relaxed_in": "r²SCAN", "starting_structure": "a guess, made by putting other elements into another crystal's structure, and relaxing or resizing it with learned potentials"}, "ground_state": {"method": "r²SCAN", "program": "dft", "energy_above_hull_meV_per_atom": 0, "magnetic_order": "ferromagnetic", "kind_of_order_is_decided_in_this_method": false}, "notes_on_the_results": {"notes": ["No hyperfine field is given, since in our tests at Eu and Gd its contact part was 3 to 8 times the whole measured field.", "The remaining notes are on the crystal's structure and ground state.", "The magnetic order is undecided, since the lowest states are too close to rank with confidence.", "The gap depends on the order: in r²SCAN and on the same k-points, another state, with opposed spins and no net moment, has a gap that is 0.06 eV wider."]}, "run_times": {"this_property": ["r²SCAN single point with electric field gradients (22 atoms, 80 k-points, spin-polarised): 95 s on 16 vCPUs (Intel Xeon)."]}}